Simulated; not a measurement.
{"formula": "Ce3Cu4Sn4", "space_group": "Immm", "property": "altermagnetism and spin splitting", "method": {"name": "r²SCAN", "program": "dft", "known_error": "Its classing of a given order agreed with a second analysis for all 137 antiferromagnets in our tests, so it is as sure as the calculated order and structure."}, "notes": ["These values belong to the calculated collinear order, which may well not be the real one, and another order would have others.", "The values leave out spin–orbit coupling.", "The remaining notes are on the crystal's structure and ground state.", "r²SCAN leaves the 4f electron of trivalent Ce at the Fermi level, which can make an insulator a metal. A partly filled 4f shell has several states in r²SCAN, and a calculation can end in one that is up to 0.1 eV per atom above the lowest.", "r²SCAN can give a metal moments that are too large, or that the real one lacks, and can choose the wrong order."], "caution": "The crystal's structure or ground state is in some doubt; see the notes after the results.", "values": {"is_altermagnet": false, "largest_spin_moment_within_a_sphere_μB": 0.97}, "structure": {"cell": {"a": 4.618, "b": 6.99, "c": 15.083}, "sites": [["Ce", "2a", 0, 0, 0], ["Ce", "4j", 0.5, 0, 0.3651], ["Cu", "8l", 0, 0.3191, 0.3333], ["Sn", "4h", 0, 0.1998, 0.5], ["Sn", "4i", 0, 0, 0.2166]], "relaxed_in": "r²SCAN", "starting_structure": "a calculated one from the Materials Project"}, "ground_state": {"method": "r²SCAN", "program": "dft", "energy_above_hull_meV_per_atom": 0, "magnetic_order": "antiferromagnetic", "kind_of_order_is_decided_in_this_method": false}, "notes_on_the_results": {"notes": ["In the calculated order, spins are opposed in half of the Ce1–Ce2 pairs at 4.04 Å and in all of the Ce2–Ce2 pairs at 4.07 Å. An element's sites are numbered as they come in the structure. The real crystal's pattern can be another.", "It isn't an altermagnet, since a translation takes one spin's atoms to the other's, which makes the two spins' bands the same at every k-point. None of the orders that were searched is one.", "The remaining notes are on the crystal's structure and ground state.", "The magnetic order is undecided, since the lowest states are too close to rank with confidence.", "In its magnetic order, a distortion shifts atoms by up to 0.01 Å, which is averaged out in the structure that is given."]}}